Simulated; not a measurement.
{"property": "migration barrier, by several methods", "host": "SiC", "host_structure": "3C", "defect": "interstitial Co", "charge": 0, "unpaired_electrons": 1, "definition": "The highest point of the lowest path that was found on which the guest can travel without end in at least one direction, counted from the defect's lowest form (a form is a relaxed local minimum), at a fixed charge and spin. As for diffusion in equilibrium, the path needn't pass through that form, though a guest that starts there has to get out of it first. The guest may take a host atom's site while that atom stays beside it (within 3.3 Å for the lowest form, unless the path has a lower one, and about 4.7 Å on the way, or 0.3 Å more in the larger cell). It leaves out the energy to form the defect, and any trapping at others. That path is r²SCAN's, for travel in all three dimensions. A rough first look in r²SCAN tried the charges +3, +2, +1 and 0. This one was taken as the lowest of those over part of the gap. It needn't be the stable one at a given Fermi level.", "in_every_method": "The structures are r²SCAN's, in fixed supercells on the host's r²SCAN lattice, and the other methods' values are at those. A method shares the doubts of those that it builds on. There is no zero-point, thermal or spin–orbit term, and the two functionals have no added dispersion term. The number of unpaired electrons is held.", "check_against_measurements": "Only the two functionals were set against measurements of anything like this defect. The search can miss a lower form or path, which no later method would mend, and a measured barrier can include trapping or be along a harder direction.", "methods": [{"method": "r²SCAN", "program": "dft", "how": "Plane-wave PAW DFT, on the host's r²SCAN lattice, with the supercell fixed and all atoms free. Forms were relaxed from many starts and joined by climbing-image elastic bands, in r²SCAN at 420 eV, in 128 sites with one mean-value k-point. The search then went on from its low forms and hops in 250 sites with one mean-value k-point. In all it took 62 relaxations and 26 bands in r²SCAN. r²SCAN's barrier is from single points on the deciding structures, at 520 eV with 2×2×2 k-points. Those runs were made earlier, and aren't among the times below.", "known_error": "It missed 10 loosely measured barriers of interstitials, most in nitrides, by 0.43 eV on average (at worst 1.15 too low).", "barrier_eV": 2.58}, {"method": "HSE06", "program": "dft", "how": "r²SCAN's value, plus the change from r²SCAN to HSE06 in self-consistent single points, in 128 sites at 520 eV with one mean-value k-point.", "known_error": "With its own structures it did about as well as r²SCAN on those.", "barrier_eV": 2.39}, {"method": "RPA+ on r²SCAN's orbitals", "program": "dft", "how": "r²SCAN's value, plus the change from r²SCAN to exact exchange with random-phase correlation and a local short-range correction, evaluated once on r²SCAN's orbitals. That is for the whole cell of 128 sites at 500 eV, without the cores' correlation, at the one k-point (½, ½, 0).", "known_error": "It wasn't checked on this sort of defect, and was no nearer than r²SCAN to other guests' measured barriers. Another k-point moved its change by up to 0.24 eV in a test with a small gap, and by 0.03 or less in four others.", "barrier_eV": 2.65, "each_run_with_its_scf": ["33.9 minutes on 32 vCPUs, with 31 GiB", "31.4 minutes on 32 vCPUs, with 31 GiB"]}, {"method": "RPA+ on HSE06's orbitals", "program": "dft", "how": "HSE06's value, plus the change from HSE06 to exact exchange with random-phase correlation and a local short-range correction, evaluated once on HSE06's orbitals. That is for the whole cell of 128 sites at 500 eV, without the cores' correlation, at the one k-point (½, ½, 0).", "known_error": "It wasn't checked on this sort of defect, and was no nearer than r²SCAN to other guests' measured barriers. Other k-points moved its change by up to 0.05 eV in five hops in Si and Ge.", "barrier_eV": 2.59, "each_run_with_its_scf": ["40.6 minutes on 60 vCPUs, with 50 GiB", "41.7 minutes on 60 vCPUs, with 50 GiB"]}, {"method": "CCSD(T) embedded in RPA+", "program": "dft", "how": "The value in RPA+ on HSE06's orbitals, plus the change when coupled cluster with singles, doubles and perturbative triples replaces it for 49 electrons on and around 1 Co, 4 C and 3 Si, in the same cell and at the same k-point. It keeps about 8 to 11 virtual natural orbitals for each occupied one, with an MP2 correction for more. The rest of the crystal stays in RPA+.", "known_error": "It wasn't checked on this sort of defect, and was no nearer than r²SCAN to other guests' measured barriers. A larger region or more virtual orbitals moved it by up to 0.03 eV in five simple closed-shell hops.", "doubts": ["Some of these results are doubtful; see the notes after them."], "barrier_eV": 2.91, "each_run_with_its_scf_and_rpa": ["89.7 minutes on 60 vCPUs, with 65 GiB", "95.3 minutes on 60 vCPUs, with 64 GiB"], "notes_on_the_results": {"doubts": ["It changes RPA+ by unusually much, and no larger region or basis confirmed that.", "The program warned of embedding_open_shell_cut, as given below."]}}], "warnings_in_those_runs": {"correlation_precision": "With these settings, the correlated method runs partly below double precision.", "embedding_open_shell_cut": "Energy differences, such as spin gaps, can be wrong by several tenths of an eV."}, "structures": {"about": "r²SCAN's places in the smaller cell, in Å, of the atoms near the change, at the minimum and then at the saddle, where like atoms are paired by nearness. The saddle needn't lie beside the minimum, so the arrows needn't show a single hop, and an atom's periodic image may be nearer to the guest than the place that is shown. A star marks CCSD(T)'s region.", "unit_cell_ang": [[4.356, 0.0, 0.0], [0.0, 4.356, 0.0], [0.0, 0.0, 4.356]], "supercell_ang": [[0.0, 8.713, 8.713], [8.713, 0.0, 8.713], [8.713, 8.713, 0.0]], "atoms": ["Co* 0.00 0.00 0.00 → 0.65 0.67 0.64", "C* -1.20 1.01 1.12 → -1.22 1.04 1.11", "C* 1.14 1.07 -1.21 → 1.12 1.06 -1.24", "C* 1.09 -1.24 1.10 → 1.11 -1.22 1.10", "Si* 0.03 2.19 -0.07 → -0.12 2.32 -0.17", "Si* -0.01 -0.08 2.24 → -0.08 -0.12 2.36", "C* -1.15 -1.22 -1.16 → -1.09 -1.14 -1.11", "Si* 2.23 -0.06 -0.04 → 2.38 -0.12 -0.11", "Si -0.01 -0.07 -2.28 → 0.00 -0.06 -2.24", "Si -2.29 -0.08 -0.04 → -2.22 -0.07 -0.02", "Si -0.02 -2.34 -0.04 → 0.00 -2.25 -0.02", "Si 2.16 2.10 2.14 → 2.14 2.04 2.12", "C 1.08 3.21 1.06 → 1.05 3.19 1.03", "C 3.27 1.02 1.06 → 3.34 1.00 1.05", "C 1.09 1.03 3.25 → 1.07 1.00 3.33"]}, "run_times": ["r²SCAN single point, in the DFT code, 2 runs (129 atoms): 19 to 20 s each on 16 vCPUs (AMD EPYC).", "HSE06 single point, in the DFT code, 2 runs (129 atoms): 171 to 210 s each on 16 vCPUs (AMD EPYC).", "RPA+ single point on r²SCAN's orbitals, in the DFT code, 2 runs (129 atoms): 1,882 to 2,034 s each on 32 vCPUs (AMD EPYC).", "RPA+ single point on HSE06's orbitals, in the DFT code, with no result, 2 runs (129 atoms): 965 to 988 s each on 32 vCPUs (AMD EPYC).", "RPA+ single point on HSE06's orbitals, in the DFT code, 2 runs (129 atoms): 2,440 to 2,501 s each on 60 vCPUs (Intel Xeon).", "CCSD(T) within RPA+ single point on HSE06's orbitals, in the DFT code, 2 runs (129 atoms): 5,380 to 5,720 s each on 60 vCPUs (Intel Xeon)."]}